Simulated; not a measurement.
{"formula": "CuInS2", "space_group": "I-42d", "property": "the band gap as a Kohn–Sham gap plus an explicit derivative discontinuity", "method": {"name": "the GLLB-SC potential, starting from the crystal as relaxed in r²SCAN", "program": "GPAW 26.7.0", "run_in": "GLLB-SC", "in_general": "Kuisma and colleagues' potential (2010) models exact exchange, and jumps when an electron is added. It runs self-consistently on the ground state's structure, in any antiferromagnetic order, without spin–orbit coupling. Against measured gaps (Tran and Blaha's list, 2017), at measured cells, ours err by 0.35 eV without bias for 29 common s–p semiconductors. They average 0.8 eV too high for 19 wide-gap insulators, and 0.9 too low for four copper(I) compounds. GPAW gives the levels and the discontinuity, and our own scripts find the band edges. Any check in JDFTx uses pseudopotentials from an atomic solver of our own, since it can't read GPAW's files."}, "values": {"band_gap_in_GLLB-SC_in_eV": 1.13, "excess_of_the_least_direct_gap_over_the_band_gap_in_GLLB-SC_in_eV": 0}, "structure": {"cell": {"a": 5.521, "c": 11.132}, "sites": [["Cu", "4a", 0, 0, 0], ["In", "4b", 0, 0, 0.5], ["S", "8d", 0.2217, 0.25, 0.125]], "relaxed_in": "r²SCAN", "starting_structure": "a measured one from the Crystallography Open Database"}, "notes_on_the_results": {"notes": ["Band gap in GLLB-SC, by GPAW, on the structure that r²SCAN gave: 1.13 eV, direct, at Γ.", "The Kohn–Sham levels lie 0.79 eV apart, and the derivative discontinuity raises the empty ones by 0.34 eV.", "Band gap in r²SCAN itself, by our DFT code in the ground state: 0.36 eV, direct, at Γ."]}, "run_times": {"this_calculation": ["GPAW, GLLB-SC ground state and band-edge search (8 atoms, 147 k-points): 88 s on 16 vCPUs (AMD EPYC)."]}}